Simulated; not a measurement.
{"formula": "Ba(AsF6)F", "space_group": "P-1", "property": "relaxed structure and formation energy", "method": {"name": "r²SCAN", "program": "dft", "known_error": "On oxides and halides in our tests, it missed measured formation enthalpies by 0.07 eV per atom and volumes by 1% on average. Its competing phases and elements may have used any of our builds. Put on one zero, their energies agreed within 0.13 meV per atom in nine of ten, but about one magnetic run in fifty ended in another state."}, "notes": ["A learned potential took the relaxation's first steps, and DFT finished it. No distortion of lower symmetry was looked for, except any that an order of spins or orbitals brings, so the crystal may be unstable against one.", "The hull is built from a list of measured and predicted phases of these elements, in the same method. Most of those were relaxed by a learned potential and then loosely by DFT, which in a few left the potential's cell as it was.", "A label such as F1 counts that element's sites, in the structure's order.", "The formation energy is relative to bcc Ba, black As (not its usual form) and F₂ molecules.", "Our list of phases has no other structure of this formula, so none was compared.", "The gap of a halide in r²SCAN is typically 25 to 35% too narrow, by our tests."], "values": {"formation_energy_eV_per_atom": -3.012, "energy_above_hull_meV_per_atom": 0, "cohesive_energy_eV_per_atom": 4.24, "band_gap_eV": 4.96, "gap_is_direct": true, "least_direct_gap_eV": 4.96, "density_g_per_cm3": 4.54, "volume_Å3_per_atom": 14.04, "magnetic_order": "none", "dimensions_of_bonding": 3, "is_polar": false, "nearest_neighbours_Å": {"As–F": 1.73, "Ba–F": 2.54}, "neighbours": {"Ba": "12 F at 2.54 to 3.28 Å [BaF₁₂ cuboctahedron; 2 more F at 3.80 to 3.82 Å]", "As": "6 F (3 at 1.73 and 3 at 1.75 Å) [AsF₆ octahedron]", "F1, F3 and F6": "1 As at 1.75 Å and 2 Ba at 3.03 to 3.28 Å", "F2, F5 and F7": "1 As at 1.73 Å and 1 Ba at 2.86 to 2.89 Å", "F4": "3 Ba (2 at 2.54 and 1 at 2.57 Å)"}, "lowest_mixture_of_other_formulas": [{"formula": "Ba(AsF6)2", "space_group": "C2", "share_of_atoms": 0.833, "formation_energy_eV_per_atom": -2.735, "structure_is_by_analogy": true}, {"formula": "BaF2", "space_group": "Fm-3m", "share_of_atoms": 0.167, "formation_energy_eV_per_atom": -4.183, "structure_is_from": "the Materials Project"}], "energy_above_that_mixture_meV_per_atom": -36}, "structure": {"cell": {"a": 4.75, "b": 7.469, "c": 7.633, "alpha": 106.83, "beta": 102.17, "gamma": 90.23}, "sites": [["Ba", "2i", 0.1691, 0.3368, 0.2783], ["As", "2i", 0.3543, 0.1872, 0.7902], ["F", "2i", 0.0882, 0.0642, 0.846], ["F", "2i", 0.1305, 0.1816, 0.5783], ["F", "2i", 0.212, 0.3956, 0.9007], ["F", "2i", 0.2851, 0.5809, 0.5994], ["F", "2i", 0.3776, 0.6884, 0.2565], ["F", "2i", 0.4258, 0.7995, 0.9905], ["F", "2i", 0.4899, 0.977, 0.6895]], "relaxed_in": "r²SCAN", "before_relaxation": {"source": "a guess, made by putting other elements into another crystal's structure, and relaxing or resizing it with learned potentials", "space_group": "P-1", "cell": {"a": 4.753, "b": 7.472, "c": 7.657, "alpha": 106.57, "beta": 101.37, "gamma": 90.54}, "sites": [["Ba", "2i", 0.1712, 0.3359, 0.2812], ["As", "2i", 0.3575, 0.1896, 0.7937], ["F", "2i", 0.0968, 0.065, 0.8544], ["F", "2i", 0.1327, 0.1788, 0.5832], ["F", "2i", 0.2096, 0.3964, 0.9014], ["F", "2i", 0.2843, 0.5843, 0.597], ["F", "2i", 0.3785, 0.6846, 0.2578], ["F", "2i", 0.4218, 0.7924, 0.9885], ["F", "2i", 0.4992, 0.9812, 0.6949]]}}, "notes_on_the_results": {"notes": ["Through its 12 F, Ba shares a face with 1 As, edges with 6 Ba, and corners with 6 As. Through its 6 F, As shares a face with 1 Ba, and corners with 6 Ba.", "The relaxed crystal is itself among the listed phases, one built by analogy with a form of PbAsF₇.", "No moments survive from a start with parallel spins.", "The band gap is direct, at Γ."]}, "run_times": {"relaxation_and_ground_state": ["The learned potential PET-MAD, first guess at the structure, which DFT may not use (18 atoms): 12 s on 4 vCPUs (AMD EPYC).", "r²SCAN single point, 2 runs (18 atoms): 10 s (45 k-points, spin-polarised) and 12 s (144 k-points) on 16 vCPUs (AMD EPYC).", "r²SCAN relaxation (18 atoms, 45 k-points, 7 steps): 11 s on 16 vCPUs (AMD EPYC).", "r²SCAN single point with band energies, 2 runs (18 atoms, 45 k-points): 9 s (bands at 38 k-points) and 15 s (bands at 154 k-points) on 16 vCPUs (AMD EPYC).", "Together these used 16 vCPU-minutes."]}}